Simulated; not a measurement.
{"formula": "C4H12Cl4N2Pt", "space_group": "Cmce", "property": "electric field gradients and quadrupole couplings", "method": {"name": "r²SCAN+rVV10", "program": "dft", "known_error": "In our tests on 74 crystals, 83 quadrupole couplings of various elements lay typically 10% from the measured ones, and within 25% four times in five, though small ones can be far off."}, "notes": ["The gradients are for atoms at rest. Vzz is the tensor's principal value of largest size. A coupling is the size of eQVzz/h, for the isotope's tabulated quadrupole moment Q (Stone, IAEA, INDC(NDS)-0833, 2021). A site's number counts its element's sites in the structure's order.", "Spin–orbit coupling is left out, which can move the gradients at and beside Pt. In our tests it moved some heavy elements' by next to nothing, and Bi's in Bi₂Se₃ by over half.", "Our tests had no ²H, and no ¹⁴N in a molecule. Where water or a CH₃, NH₃ or NH₄ group turns, a measured coupling is an average, and can be far smaller.", "The remaining notes are on the crystal's structure and ground state.", "In a crystal of molecules, the gap in r²SCAN+rVV10 was typically 35 to 45% narrower than by G₀W₀ in our tests.", "With spin–orbit coupling a gap in r²SCAN+rVV10 is usually too narrow, so it needn't be nearer the real one than the gap without."], "values": {"sites": {"N": {"Vzz_1e21_V_per_m2": -1.85, "asymmetry": 0.76, "isotope": "14N", "quadrupole_coupling_size_MHz": 0.913, "highest_NQR_line_MHz": 0.857}, "H1": {"Vzz_1e21_V_per_m2": 2.77, "asymmetry": 0.02, "isotope": "2H", "quadrupole_coupling_size_MHz": 0.192, "highest_NQR_line_MHz": 0.145}, "H2": {"Vzz_1e21_V_per_m2": 2.87, "asymmetry": 0.0, "isotope": "2H", "quadrupole_coupling_size_MHz": 0.198, "highest_NQR_line_MHz": 0.149}, "H3": {"Vzz_1e21_V_per_m2": 2.62, "asymmetry": 0.06, "isotope": "2H", "quadrupole_coupling_size_MHz": 0.181, "highest_NQR_line_MHz": 0.139}, "H4": {"Vzz_1e21_V_per_m2": 2.65, "asymmetry": 0.06, "isotope": "2H", "quadrupole_coupling_size_MHz": 0.183, "highest_NQR_line_MHz": 0.14}, "Pt": {"Vzz_1e21_V_per_m2": null}, "C": {"Vzz_1e21_V_per_m2": 3.93, "asymmetry": 0.37}, "Cl": {"Vzz_1e21_V_per_m2": 19.7, "asymmetry": 0.11, "Vzz_axis": "towards a neighbouring Pt", "isotope": "35Cl", "quadrupole_coupling_size_MHz": 38.9, "highest_NQR_line_MHz": 19.5}}}, "structure": {"cell": {"a": 12.005, "b": 8.531, "c": 10.134}, "sites": [["N", "8f", 0, 0.1175, 0.4001], ["H", "8f", 0, 0.0528, 0.3138], ["H", "8f", 0, 0.2341, 0.3732], ["H", "16g", 0.1046, 0.1659, 0.5604], ["H", "16g", 0.1749, 0.1062, 0.4146], ["Pt", "4a", 0, 0, 0], ["C", "16g", 0.1031, 0.0842, 0.4774], ["Cl", "16g", 0.1347, 0.0484, 0.8429]], "relaxed_in": "r²SCAN+rVV10", "starting_structure": "a measured one from the Crystallography Open Database"}, "ground_state": {"method": "r²SCAN+rVV10", "program": "dft", "energy_above_hull_meV_per_atom": 103, "magnetic_order": "none"}, "notes_on_the_results": {"notes": ["In 10²¹ V/m², Vzz comes out as −6.09 (asymmetry 0.08) at Pt. That isn't given as a value, since it's what is left of large parts that cancel, on which our codes have disagreed.", "Among the atoms of Cl, Vzz lies along 4 different directions.", "By Löwdin's projections, Cl's p orbital along the axis of Vzz holds 1.61 electrons, and the two across it 1.95 each on average. These counts move charge from anions to cations, so they compare only between sites with like neighbours, and to about 0.03 electron. In our tests such counts followed large changes of a gradient, but not always those of about 10%."]}, "run_times": {"this_property": ["r²SCAN+rVV10 single point with electric field gradients (46 atoms, 96 k-points): 9 s on 16 vCPUs (AMD EPYC).", "r²SCAN+rVV10 single point (46 atoms, 96 k-points): 13 s on 16 vCPUs (AMD EPYC).", "Together these used 5.9 vCPU-minutes."]}}